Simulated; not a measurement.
{"formula": "YVO4", "space_group": "I4_1/amd", "property": "point defect", "of": {"defect": "interstitial Y"}, "method": {"name": "r²SCAN supercell at one k-point, searched from several starting structures in PBEsol, relaxed in VASP, given its energies by single points in our DFT code, corrected for its size, and set against HSE06's band edges, with VASP's changes of energy in a larger supercell of 96 atoms", "program": "VASP 6.6.1 for the supercells' structures, with our DFT code for their energies, our DFT code for the band edges and the permittivity, and pydefect 0.10.1 for the correction", "known_error": "This sort of defect wasn't checked systematically, but donors' levels deeper than 0.1 eV were 0.4 eV from measured ones on average, and anion vacancies' 0.6 eV; formation energies were 0.5 eV off for Schottky and Frenkel pairs, nearly all in halides, and a like calculation of neutral oxygen vacancies was 0.8 eV off; those tests had no larger supercell. All those tests but the oxygen vacancies' had VASP's energies for the supercells, and not our DFT code's. The cells weren't relaxed again in our DFT code, which would usually change the energies only slightly. A capture's relaxation and emission peak are more sensitive to that."}, "notes": ["Charges from +3 to +1 were calculated, in a supercell of 48 atoms whose images lie 9.5 Å apart. There, at one mean-value k-point, away from Γ, VASP relaxed 14 defect structures with PBEsol, and then, with r²SCAN, the best at each charge that the defect held. A relaxation stops, often at its first step in the second functional, once it is predicted to gain under 4 meV more in the first or 8 meV in the second, and that gain is counted. One that runs out of steps may have up to 50 meV left. The size correction (after Kumagai and Oba) uses a static permittivity of 9.3 to 14.9 by axis.", "The remaining notes are on the crystal's structure and ground state.", "In our tests on thirteen oxides of pentavalent V, the gap in r²SCAN was from 13% narrower than the measured one to 30% wider, and more often wider."], "caution": "Some of these results are doubtful; see the notes after them.", "structure": {"origin_choice": 2, "cell": {"a": 7.129, "c": 6.284}, "sites": [["Y", "4a", 0, 0.75, 0.125], ["V", "4b", 0, 0.25, 0.375], ["O", "16h", 0, 0.066, 0.2014]], "relaxed_in": "r²SCAN", "starting_structure": "a measured one from the Crystallography Open Database"}, "values": {"host_band_gap_eV": 4.49, "stable_charges": [3, 2, 1], "further_charges_may_be_stable": true, "transition_levels": [{"charges": "+3/+2", "above_valence_band_eV": 2.85, "below_conduction_band_eV": 1.64}, {"charges": "+2/+1", "above_valence_band_eV": null, "below_conduction_band_eV": null}], "formation_energy_with_fermi_level_at_valence_band_top_eV": {"+3": -5.9, "+2": -3.05, "+1": null}, "formation_energy_with_fermi_level_in_mid_gap_eV": 0.84, "growth_for_these_energies": {"favours_the_defect": "most", "chemical_potentials_from_elements_at_0_K_eV": {"Y": -4.79}, "in_equilibrium_with": ["solid Y₂O₃ from the Materials Project", "solid YVO₃"]}, "opposite_growth": {"chemical_potentials_from_elements_at_0_K_eV": {"Y": -9.44}, "in_equilibrium_with": ["O₂ gas at 1000 K and 1 bar", "solid V₂O₅ from our own calculations"], "adds_to_formation_energy_eV": 4.65}, "unpaired_electrons": {"+3": 0, "+2": 1}, "capture_of_a_carrier": {"charge_before": 2, "captures": "hole", "zero_phonon_line_eV": 2.85, "relaxation_energy_eV": null, "mean_phonon_energy_meV": null, "huang_rhys_factor": null, "classical_barrier_to_nonradiative_capture_eV": null, "emission_peak_if_radiative_eV": null, "emission_width_at_300_K_eV": null}}, "ground_state": {"method": "r²SCAN", "program": "our DFT code", "energy_above_hull_meV_per_atom": 0, "magnetic_order": "none"}, "notes_on_the_results": {"notes": ["Aligned by the mean electrostatic potential, HSE06's valence-band top lies 0.69 eV below r²SCAN's, and its conduction-band bottom 0.50 eV above r²SCAN's, whose gap is 3.30 eV with the supercell's settings. Unless it is said below, a deep level stays put while those edges move, so its depth changes by that edge's shift.", "The formation energies and levels are from single points in our DFT code with r²SCAN, at the same k-point, on the structures that VASP relaxed: the perfect cell's and the defect's at charges of +3, +2 and +1. The elements' energies are our DFT code's too, as the chemical potentials are. The structures, the spins, the orbitals that decide which states count, the band masses, the changes in the larger supercell and the relaxation that follows a capture are VASP's. So are r²SCAN's own gap and band edges above.", "With r²SCAN, VASP also relaxed the states that are stable or nearly so in a larger supercell, of 96 atoms whose images lie 11.9 Å apart, and corrected them likewise. That changed their energies by −0.04 eV at +3 and −0.05 eV at +2. The results include those changes, while the structures, the relaxation that follows a capture and any other state's energy are the first cell's. Counting from the valence-band top, the first cell alone gave (+3/+2) at 2.86 eV; (+2/+1) not settled; (+1/0) not settled.", "The level (+2/+1) isn't given: a further electron may well be held like the one before it, but this method can't show how deeply. It isn't known whether the defect can turn negative.", "At a charge of +3, it has 6 O at 2.15 to 2.47 Å. At a charge of +2, with one unpaired electron and 75% of the atoms' spin on one V, it has 6 O at 2.15 to 2.54 Å.", "From its element at 0 K, whatever else that would form, it costs 4.79 eV less.", "At a charge of +2 the defect can capture a hole from the valence-band top, which frees 2.85 eV. The energy that the atoms then give to phonons is too sensitive to the small forces that were left on the initial structure, so it isn't given, and nor is what follows from it. Any error in HSE06's gap passes into these energies.", "These further numbers aren't settled. By r²SCAN's own states, at +3, +2 and +1, (+2/+1) lies 0.55 eV inside the conduction band. A carrier in a wide orbital is counted from its band edge there, and moves with it from r²SCAN to HSE06. The energy of so spread an electron depends on the cell. At its one k-point, the perfect crystal's lowest empty level lies 0.15 eV above the conduction-band bottom.", "Whether a charge more negative than +1 is stable isn't known, since that turns on an energy that this method can't give.", "These numbers aren't settled, and are only for information. With the Fermi level at the valence-band top, the formation energy came out at 1.19 eV or less at a charge of +1 and 5.54 eV or less at 0. A bound isn't a run's energy, but that of the next charge with a weakly bound carrier added.", "O₂ is taken as no richer than at 1000 K and 1 bar, and all else is at 0 K. With the Fermi level less than 1.97 eV above the valence-band top its energy is below zero, so it would form until it had pushed the Fermi level back.", "The size correction reaches 2.5 eV in the first supercell, so the energy at a charge of +3 is less sure. Each charge's spin was chosen at a k-point that splits degenerate levels, and in PBEsol unless another came close there, so a higher one may be the true one. Only its likeliest places were calculated, so a lower one may have been missed. Only the nearest neighbours are listed, so longer bonds may be left out. Where Y has a partly filled d shell, its levels are less sure, since r²SCAN misplaces such a shell. In such a compound of V, HSE06's gap may be too wide as well as too narrow, and the levels' depths err with it. The edges' error also passes into the formation energies of charged states, and of those with a shallow or localised carrier.", "The remaining notes are on the crystal's structure and ground state.", "Only estimates put some other structures of this formula higher, so one may still be lower. They rest on stored DFT results in our DFT code's r²SCAN and our DFT code's r²SCAN+rVV10, shifted by a fit to the scale of our DFT code's r²SCAN. Only the shift depends on structures that a learned potential relaxed."]}, "run_times": {"this_property": ["Our DFT code, r²SCAN single point, 5 runs: from 3 s (12 atoms, 4×4×4 k-mesh) to 31 s (48 atoms, 1 k-point) on 4 vCPUs (Intel Xeon), summing to 78 s.", "Our DFT code, HSE06 single point with band energies (12 atoms, 32 k-points, bands at 1 k-point): 10 s on 16 vCPUs (AMD EPYC 9R45).", "Our DFT code, r²SCAN single point with band energies (12 atoms, 5×5×5 k-mesh, bands at 4 k-points): 7 s on 4 vCPUs (Intel Xeon 6975P-C).", "Our DFT code, r²SCAN DFPT Γ-point phonons, permittivity and Born charges with their ground state (12 atoms, 4×4×4 k-mesh, further k-points of its own for the field's response): 44 s on 4 vCPUs (Intel Xeon).", "pydefect, finite-size charge corrections, 21 runs: 2 to 4 s each on 4 vCPUs, summing to 54 s.", "Its runs, timed or not, include those on the perfect crystal, and any on an element, but not those behind its hull of competing phases."]}}